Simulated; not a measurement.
{"reaction": "TiH4 + H2S → TiH3(SH) + H2", "what": "Exchange of H in titanium tetrahydride with H2S, in the gas", "ligands": {"SH": "sulfanyl"}, "about": "Each species is calculated as one uncharged molecule in vacuum, in its lowest form found, whatever its form in a real solid, liquid or vapour. Molecules are chosen to fill series, and some have never been made.", "series": ["Exchange of H in MH4 with H2S, in the gas", "Exchange of X in TiX4 with H2S, in the gas", "Exchange of H in TiH4 with a co-reactant, in the gas"], "method": {"program": "The DFT code, in Gaussian basis sets, with all electrons and scalar relativity (X2C).", "structures": "Shapes, conformers and spins were searched with the learned potential OrbMol-v2. The lowest few of each spin were then relaxed in PBE0-D3(BJ), which also gave the harmonic vibrations. That used x2c-TZVPPall on C and H, and the energies' basis on other atoms.", "energies": "Single points on those structures, each with a search for lower electronic states, in x2c-TZVPPall (quadruple zeta from K on) with added diffuse functions, and with no counterpoise correction. Open shells are unrestricted, and so is a singlet where that lowers it. Each species has the spin that is lowest in ωB97M-V, which is the main method. ωB97M(2) is a double hybrid.", "CCSD(T)": "On restricted Hartree–Fock orbitals, in x2c-TZVPPall, plus MP2's change on going to x2c-QZVPPall with added diffuse functions. Hf to Hg instead have cc-pwCVTZ-PP and cc-pwCVQZ-PP, with core potentials. The valence is correlated, with any shells just under it, and the rest is frozen. It isn't extrapolated to a complete basis.", "thermal_terms": "An ideal gas at 1 bar, of rigid rotors with PBE0-D3(BJ)'s unscaled harmonic vibrations. The entropy of modes under about 100 cm⁻¹ is damped by Grimme's formula. Only one conformer counts, so entropies and free energies of floppy molecules are rough. All the methods share these terms, and the spin–orbit shift.", "charges_and_bond_orders": "Intrinsic charges and spin populations come from the DFT code's own form of intrinsic atomic orbitals, and bond orders are Wiberg–Mayer indices in similar orbitals.", "spin_orbit_coupling": "Only degenerate radicals' first-order lowering is counted, from their PBE0 orbitals, or for a free atom from the DFT code's built-in PBE atom."}, "check_against_measurements": "This reaction counts as unchecked, as the check had too few cases like it. On 30 measured exchange enthalpies (nearly all the mean, per ligand, of replacing all of a centre's halides, methyls or hydrides with HF or water), ωB97M-V is off by a mean of 5 kJ/mol (11%), and passes the marks that were set beforehand.", "check_of_the_search": "Of 139 random reactions that were searched again, with 2.5 times the effort and other random starts, 0 of 263 species and 2 of 32 saddles came out over 4 kJ/mol lower. The largest fall in a barrier was 41 kJ/mol (13%). The reaction enthalpies moved by a mean of 0.1 kJ/mol (0.04%). That leaves out 1 whose repeat hadn't ended.", "products_less_reactants": {"enthalpy_at_298_K_kJ_per_mol": {"ωB97M-V": -131.2, "PBE0-D3(BJ)": -141.0, "r²SCAN-D4": -153.7, "ωB97M(2)": -147.6, "CCSD(T)": -146.0}, "agreement": "The 5 values agree on its sign. They span 23 kJ/mol, or 17% of ωB97M-V's.", "its_parts_kJ_per_mol": {"ωB97M-V electronic energy": -129.5, "spin–orbit shift": 0.0, "PBE0-D3(BJ) zero-point energy": -4.5, "heating to 298 K": 2.9}, "PBE0-D3(BJ)_entropy_at_298_K_J_per_mol_K": -1, "ωB97M-V_Gibbs_energy_at_1_bar_kJ_per_mol": {"298 K": -131, "500 K": -131, "700 K": -133}, "D3(BJ)_dispersion's_part_of_PBE0's_value_kJ_per_mol": -3.9}, "barrier": {"path": "One step, in the reactant's spin, in which one molecule of the co-reactant binds to the centre, and passes a hydrogen to the leaving ligand's donor atom. No other mechanism was searched, and one may be faster. Any complex of the two reactants isn't calculated here. Where a Lewis acid meets a base such as NH3 or H2O, the barrier from their complex can be higher by 100 kJ/mol or more.", "search": "It's the lowest found in 80 tries with the learned potential OrbMol-v2, refined in ωB97M-V. It was followed downhill to both sides in ωB97M-V too.", "check_against_measurements": "This kind of step is unchecked, as the check had no such case. A check on 9 measured activation energies (of β-hydride elimination from alkyls of B, Al and Ga, and of the decay of SiH4, Si2H6 and GeH4) missed its marks, as only 5 gave a saddle in PBE0. With ωB97M-V added for such saddles, 9 of the same cases give one, and ωB97M-V is off by a mean of 10 kJ/mol (6.3%), and most on Si2H6, whose saddle lies under its products. Its changes between like molecules are 83% off, and too few are clear for a verdict.", "notes": ["PBE0-D3(BJ) gave no saddle here that could be followed down to both sides, so for this barrier the structures and vibrations of the saddle and the reactants are ωB97M-V's.", "The saddle lies below the separate reactants, which first bind to each other."], "from_the_separate_reactants_to_the_saddle_without_tunnelling": {"enthalpy_at_298_K_kJ_per_mol": {"ωB97M-V": -24.7, "PBE0-D3(BJ)": -45.8, "r²SCAN-D4": -50.1, "ωB97M(2)": -35.1, "CCSD(T)": -36.1}, "agreement": "The 5 values agree on its sign. They span 25 kJ/mol, or 103% of ωB97M-V's.", "its_parts_kJ_per_mol": {"ωB97M-V electronic energy": -23.7, "spin–orbit shift": 0.0, "ωB97M-V zero-point energy": 3.1, "heating to 298 K": -4.1}, "ωB97M-V_entropy_at_298_K_J_per_mol_K": -111, "ωB97M-V_Gibbs_energy_at_1_bar_kJ_per_mol": {"298 K": 8, "500 K": 31, "700 K": 54}, "D3(BJ)_dispersion's_part_of_PBE0's_value_kJ_per_mol": -7.6}, "saddle_in_ωB97M-V_with_PBE0's_charges_and_orders": {"imaginary_wavenumber_cm⁻¹": 500, "breaking": [{"bond": "S–H", "length_Å": 1.454, "order": 0.69}, {"bond": "Ti–H", "length_Å": 1.732, "order": 0.62}], "forming": [{"bond": "H–H", "length_Å": 1.368, "order": 0.18}, {"bond": "Ti–S", "length_Å": 2.596, "order": 0.42}], "moving_hydrogen's_intrinsic_charge_e": 0.12, "centre's_intrinsic_charge_e": 1.12, "atoms_Å": "Ti 0.000 0.000 0.000; H 0.744 -0.951 -1.160; H 0.871 1.456 -0.153; H 0.204 -0.937 1.402; H -1.125 -0.473 -1.229; S -2.217 1.209 0.602; H -1.969 0.372 -0.561; H -1.659 2.285 0.023"}}, "rates": {"method": "Transition-state theory for this one path, with no tunnelling or recrossing, for a free precursor molecule in 100 Pa of the co-reactant. It's capped where the step or its reverse would outrun the collisions of hard spheres 5 Å across. Where the two bind by over about 90 kJ/mol, most of the precursor can be held as their complex, and reacts more slowly than this. It's the forward rate alone, in the high-pressure limit, so a small molecule at a reactor's pressure can be far slower, and a surface far faster. The rates aren't checked against measurements, and an error of 10 kJ/mol changes one 8-fold at 300 °C. The methods share their entropies, whose error can be tenfold too, and isn't in the spread.", "200 °C": {"log10_of_the_rate_per_s": {"ωB97M-V": 6.9, "PBE0-D3(BJ)": 6.9, "r²SCAN-D4": 6.9, "ωB97M(2)": 6.9, "CCSD(T)": 6.9}, "spread_across_methods_in_powers_of_ten": 0.0, "at the cap that the reactants' meeting sets": ["PBE0-D3(BJ)", "r²SCAN-D4", "ωB97M(2)", "CCSD(T)"], "in_ωB97M-V": {"set_by": "the saddle", "ΔH_kJ_per_mol": -24, "log10_of_the_prefactor_of_exp(−ΔH/RT)_per_s": 4.2}}, "300 °C": {"log10_of_the_rate_per_s": {"ωB97M-V": 6.5, "PBE0-D3(BJ)": 6.9, "r²SCAN-D4": 6.9, "ωB97M(2)": 6.9, "CCSD(T)": 6.9}, "spread_across_methods_in_powers_of_ten": 0.4, "at the cap that the reactants' meeting sets": ["PBE0-D3(BJ)", "r²SCAN-D4", "ωB97M(2)", "CCSD(T)"], "in_ωB97M-V": {"set_by": "the saddle", "ΔH_kJ_per_mol": -24, "log10_of_the_prefactor_of_exp(−ΔH/RT)_per_s": 4.3}}, "400 °C": {"log10_of_the_rate_per_s": {"ωB97M-V": 6.2, "PBE0-D3(BJ)": 6.8, "r²SCAN-D4": 6.8, "ωB97M(2)": 6.8, "CCSD(T)": 6.8}, "spread_across_methods_in_powers_of_ten": 0.6, "at the cap that the reactants' meeting sets": ["PBE0-D3(BJ)", "r²SCAN-D4", "ωB97M(2)", "CCSD(T)"], "in_ωB97M-V": {"set_by": "the saddle", "ΔH_kJ_per_mol": -23, "log10_of_the_prefactor_of_exp(−ΔH/RT)_per_s": 4.4}}}, "species": [{"species": "TiH4", "name": "titanium tetrahydride", "formula": "H4Ti", "spin": "singlet", "starts_relaxed": {"by the learned potential": 16, "by DFT, until clearly higher": 3}, "in_PBE0-D3(BJ)": {"bonds_to_the_centre": [{"ligand": "H", "count": 4, "distances_Å": {"Ti–H": 1.694}, "bond_order": 0.91, "relaxed_force_constant_N_per_m": 179, "ligand's_intrinsic_charge_e": -0.3}], "angles_degrees": {"H–Ti–H": [109, 110]}, "centre's_charge_e": {"intrinsic": 1.22, "Bader": 1.91}, "dipole_moment_D": 0.01, "highest_filled_level_eV": -8.81, "orbital_gap_eV": 5.99, "zero_point_energy_kJ_per_mol": 58.5, "entropy_at_298_K_J_per_mol_K": 223, "strongest_harmonic_infrared_bands_[cm⁻¹,km/mol]": [[516, 477], [1746, 1404]], "atoms_Å": "Ti 0.000 0.000 0.000; H 1.231 -0.930 -0.698; H 0.522 1.606 0.144; H -0.375 -0.618 1.533; H -1.376 -0.061 -0.985"}}, {"species": "H2S", "name": "hydrogen sulfide", "formula": "H2S", "smiles": "S", "spin": "singlet"}, {"species": "TiH3(SH)", "name": "trihydrido(sulfanyl)titanium", "formula": "H4STi", "spin": "singlet", "starts_relaxed": {"by the learned potential": 24, "by DFT, until clearly higher": 4}, "in_PBE0-D3(BJ)": {"bonds_to_the_centre": [{"ligand": "H", "count": 3, "distances_Å": {"Ti–H": 1.693}, "bond_order": 0.88, "relaxed_force_constant_N_per_m": 176, "ligand's_intrinsic_charge_e": -0.3}, {"ligand": "SH", "count": 1, "distances_Å": {"Ti–S": 2.246}, "bond_order": 1.16, "relaxed_force_constant_N_per_m": 193, "ligand's_intrinsic_charge_e": -0.26}], "angles_degrees": {"H–Ti–H": [110, 111], "H–Ti–S": [107, 108]}, "centre's_charge_e": {"intrinsic": 1.16, "Bader": 1.88}, "dipole_moment_D": 0.68, "highest_filled_level_eV": -8.33, "orbital_gap_eV": 5.51, "zero_point_energy_kJ_per_mol": 67.5, "entropy_at_298_K_J_per_mol_K": 298, "strongest_harmonic_infrared_bands_[cm⁻¹,km/mol]": [[571, 107], [600, 255], [1736, 378], [1748, 370], [1784, 213]], "atoms_Å": "Ti 0.000 0.000 0.000; H 1.005 -0.694 -1.172; H 0.033 1.697 -0.081; H 0.439 -0.554 1.538; S -2.111 -0.651 -0.407; H -2.273 0.694 -0.510"}}, {"species": "H2", "name": "hydrogen", "formula": "H2", "smiles": "[H][H]", "spin": "singlet"}], "run_times": ["search over shapes, conformers and spins, with the learned potential OrbMol-v2, 4 runs (2 to 6 atoms): 10 to 23 s each on 4 vCPUs (AMD EPYC).", "PBE0-D3(BJ) relaxations and vibrations, in the DFT code, 4 runs (2 to 6 atoms): 3 to 168 s each on 4 vCPUs (AMD EPYC).", "single points in four functionals, with PBE0's charges and bond orders, in the DFT code, 7 runs (2 to 8 atoms): 10 to 177 s each on 4 vCPUs (AMD EPYC, Intel Xeon).", "CCSD(T) in a triple-zeta basis, and MP2 in a quadruple-zeta one, in the DFT code, 5 runs (2 to 5 atoms): 3 to 20 s each on 4 vCPUs (AMD EPYC, Intel Xeon).", "CCSD(T) in a triple-zeta basis, and MP2 in a quadruple-zeta one, in the DFT code, 2 runs (6 to 8 atoms): 13 to 16 s each on 8 vCPUs (AMD EPYC).", "search for the saddle point, with the learned potential OrbMol-v2, 2 runs (8 atoms): 186 to 253 s each on 4 vCPUs (AMD EPYC).", "PBE0-D3(BJ) saddle search and vibrations, in the DFT code (8 atoms): 639 s on 4 vCPUs (Intel Xeon).", "ωB97M-V saddle search, relaxations and vibrations, in the DFT code (8 atoms): 1,407 s on 4 vCPUs (Intel Xeon)."]}